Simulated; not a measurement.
{"formula": "Ag3In2Ga", "space_group": "Cmcm", "property": "optical response and colour of a metal", "method": {"name": "r²SCAN", "program": "dft", "known_error": "In our tests on 21 metals, its reflectance near 633 nm missed the measured one by 4 percentage points in the median, but by 19 to 28 in copper, TiN and AuAl₂, and in an earlier test by 38 in VN."}, "notes": ["The spectrum is that of independent particles, without local fields or spin–orbit coupling. The free electrons' damping isn't calculated, but taken as 0.1 eV. The transitions between bands are smeared by 0.1 eV, and their lifetimes, which would smooth peaks and dips, are left out.", "A reflectance is a flat surface's at normal incidence, and the colour is that of its mirror reflection in daylight. They and ε are means over polarisations. The film is free-standing and has that mean ε, and the sunlight is AM1.5G. The sphere is far smaller than the wavelength, and a value for a range is a mean over photon energy.", "r²SCAN puts the filled d bands of Ag too high, so any transitions from them begin too low, in a true metal by some tenths of an eV.", "The lowest plasmon is taken as the first energy at which ε₁ rises through zero with an ε₂ under 2, or under 5 if that zero is sharp. The strongest peak of energy loss can lie far higher. Over 8 eV ε₁ often grazes zero, so the plasmon can be many eV wide, and another zero could have counted. Its energy hasn't been tested against measurement."], "values": {"unscreened_plasma_energy_of_free_electrons_eV": 7.3, "least_unscreened_plasma_energy_over_polarisations_eV": 7.17, "polarisation_of_plasmon_and_onset": "none, as they are those of the mean ε", "lowest_plasmon_eV": 10.07, "interband_onset_eV": null, "reflectance_percent": {"450 nm": 76, "550 nm": 79, "633 nm": 80, "650 nm": 80}, "permittivity_at_633_nm": {"ε1": -25, "ε2": 19}, "interband_ε2": {"0.5 eV": 60, "0.75 eV": 46, "1 eV": 41, "1.25 eV": 33, "1.5 eV": 28, "2 eV": 17, "3 eV": 7.4, "5 eV": 3.0}, "plasmonic_quality_−ε1/ε2_at_633_nm": 1.3, "colour_CIELAB": {"L*": 91, "a*": 0, "b*": 3, "C*": 3}, "sunlight_absorbed_by_an_opaque_piece_percent": 20, "daylight_through_a_10_nm_film_percent": 22, "width_of_hyperbolic_range_eV": 0.0, "absorption_of_a_small_sphere_in_water_um2_per_um3": {"400 to 700 nm": 11, "700 to 1350 nm": 2.5}, "mean_interband_ε2_from_800_to_2500_nm": 40}, "structure": {"cell": {"a": 10.14, "b": 8.625, "c": 5.593}, "sites": [["Ag", "4a", 0, 0, 0], ["Ag", "8e", 0.3541, 0, 0], ["In", "8g", 0.174, 0.2113, 0.25], ["Ga", "4c", 0, 0.7258, 0.25]], "relaxed_in": "r²SCAN", "starting_structure": "a calculated one from the Alexandria database"}, "ground_state": {"method": "r²SCAN", "program": "dft", "energy_above_hull_meV_per_atom": 69, "magnetic_order": "none"}, "notes_on_the_results": {"notes": ["The free electrons' plasma energy is 7.30 eV (7.2 along a, 7.2 along b and 7.5 along c). With the transitions between bands, the lowest plasmon lies at 10.07 eV, where the mean ε₁ rises through zero and ε₂, with the free electrons' part, is 1.2.", "The mean ε₂ of the transitions between bands is already over 1 at 0.3 eV, the lowest energy that is looked at, so no onset is given. A clear window, in which it stays under 1 just above the plasmon, is looked for only where the plasmon lies under 5 eV.", "At 633 nm, depending on the polarisation, it reflects 79% along a, 77% along b and 84% along c, a contrast of 7 points.", "The absorption of a small sphere of it in water has no strong, clear peak between 0.5 and 5 eV, but rises to 172 μm² per μm³ by 5 eV. The sphere's plasmon needs ε₁ near −3.5 and a small ε₂."]}, "run_times": {"this_property": ["r²SCAN single point with independent-particle optics (12 atoms, 250 k-points, 169 bands, k·p interpolation between the k-points): 3.0 min on 4 vCPUs (AMD EPYC)."]}}